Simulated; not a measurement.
{"formula": "CuPdRh2O6", "space_group": "Cmmm", "property": "magnetic ground state among collinear orders", "method": {"name": "r²SCAN+U (U = 3 eV on Cu)", "program": "dft", "known_error": "It can choose the wrong order, or give one to a crystal that really has none, and on three antiferromagnets of divalent Cu in our tests, r²SCAN with a U made the strongest coupling 1.3 to 1.9 times the measured one. Its competing phases and elements may have used any of our builds. Put on one zero, their energies agreed within 0.13 meV per atom in nine of ten, but about one magnetic run in fifty ended in another state."}, "notes": ["The moments are spins alone, and a site's is that within a sphere whose radius is about 0.4 of its atom's shortest bond. That holds only a third to three quarters of a 4d or 5d ion's spin.", "A label such as O1 counts that element's sites, in the structure's order."], "caution": "Some of these results are doubtful; see the notes after them.", "values": {"magnetic_order": "ferromagnetic", "kind_of_order_is_decided_in_this_method": false, "net_moment_μB_per_formula_unit": 2.66, "magnetisation_T": 0.28, "site_moments_μB": {"Cu": 0.67, "Pd": 0.11, "Rh": 0.36, "O1": 0.16, "O2": 0.15}, "spin_polarisation_at_fermi_level_percent": -50, "list_of_orders": [{"order": "parallel spins", "energy_meV_per_magnetic_atom": 0}, {"order": "spins opposed in none of the Cu–Cu pairs at 3.06 Å, half of the Cu–Rh pairs at 3.43 Å and all of the Rh–Rh pairs at 3.61 Å", "energy_meV_per_magnetic_atom": 2.5}, {"order": "Cu opposed to Rh (spins opposed in none of the Cu–Cu pairs at 3.06 Å, all of the Cu–Rh pairs at 3.43 Å and none of the Rh–Rh pairs at 3.61 Å)", "energy_meV_per_magnetic_atom": 6.3}, {"order": "spins opposed in all of the Cu–Cu pairs at 3.06 Å (no moment on Rh)", "energy_meV_per_magnetic_atom": 17.6}]}, "structure": {"cell": {"a": 7.219, "b": 9.923, "c": 3.063}, "sites": [["Cu", "2a", 0, 0, 0], ["Pd", "2b", 0.5, 0, 0], ["Rh", "4f", 0.25, 0.25, 0.5], ["O", "4j", 0, 0.1422, 0.5], ["O", "8p", 0.1885, 0.3629, 0]], "relaxed_in": "r²SCAN+U (U = 3 eV on Cu)", "starting_structure": "a calculated one from the Open Quantum Materials Database"}, "ground_state": {"method": "r²SCAN+U", "program": "dft", "energy_above_hull_meV_per_atom": 83}, "notes_on_the_results": {"notes": ["By their coarse meshes of k-points, the list's energies can be several meV off.", "The polarisation is averaged over about 0.1 eV, and is negative since it favours the minority spin.", "The magnetic order is undecided, since the lowest states are too close to rank with confidence. One of them has a net moment of 1.0 μB per formula unit, and the values are for another.", "This is the lowest state found from 13 collinear starts. The list's distances and energies, per Cu or Rh atom, are from rougher runs with fewer k-points, on the structure relaxed from parallel spins. With the two compared states relaxed and with the full k-points, the best other state lies 1.9 meV per Cu or Rh atom higher. The list leaves out further states, from +11.1 up.", "The electrons with a U may settle in several states, and this is the lowest that a search found in this cell.", "The crystal comes out as a metal with its U, which suits insulators: a U favours moments, and an order of charges or orbitals that would open a gap can be missed.", "The ground state leaves out spin–orbit coupling, which is strong on Rh, and can change or remove the moments, and with them the order and any gap."]}}